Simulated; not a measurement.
{"formula": "Zr8Co3Cu", "space_group": "C222", "property": "magnetic ground state among collinear orders", "method": {"name": "r²SCAN", "program": "dft", "known_error": "On metals of V to Ni other than oxides and halides in our tests, it told rightly whether a magnet has a net moment or is an antiferromagnet in 82 of 96, made strong magnets' net moments 14% too large on average, and gave moments to 13 of 22 that have no magnetic order. Its competing phases and elements may have used any of our builds. Put on one zero, their energies agreed within 0.13 meV per atom in nine of ten, but about one magnetic run in fifty ended in another state."}, "notes": ["The moments are spins alone, and a site's is that within a sphere whose radius is about 0.4 of its atom's shortest bond.", "A label such as Zr1 counts that element's sites, in the structure's order.", "Moments that are too large can reverse the polarisation's sign, as they do in iron.", "r²SCAN puts the magnetic metals Cr, Fe and Co too low in energy beside many of their compounds, so one that has been made can seem unstable, most of all where that element is among its competing phases.", "In our tests r²SCAN made most magnetic metals' net moments too large, a few by over half. A weak moment can be several times too large, and even a large one may not be real."], "caution": "Some of these results are doubtful; see the notes after them.", "structure": {"cell": {"a": 5.454, "b": 9.115, "c": 8.98}, "sites": [["Zr", "4k", 0.25, 0.25, 0.5803], ["Zr", "4k", 0.25, 0.25, 0.9196], ["Zr", "8l", 0.2486, 0.4188, 0.2419], ["Co", "2a", 0, 0, 0], ["Co", "2b", 0, 0.5, 0], ["Co", "2c", 0.5, 0, 0.5], ["Cu", "2d", 0, 0, 0.5]], "relaxed_in": "r²SCAN", "starting_structure": "a calculated one from the Materials Project"}, "values": {"magnetic_order": "ferrimagnetic", "kind_of_order_is_decided_in_this_method": true, "net_moment_μB_per_formula_unit": 1.15, "magnetisation_T": 0.06, "site_moments_μB": {"Zr1": -0.06, "Co1": -0.33, "Co2": 0.61, "Co3": 1.13}, "spin_polarisation_at_fermi_level_percent": -9, "list_of_orders": [{"order": "parallel spins on Co2 and Co3 with Co1 opposed", "energy_meV_per_magnetic_atom": 0}, {"order": "spins opposed in all of the Co2–Co3 pairs at 4.49 Å and all of the Co2–Co2 pairs at 5.31 Å", "energy_meV_per_magnetic_atom": 6.2}, {"order": "spins opposed in half of the Co2–Co3 pairs at 4.49 Å and none of the Co2–Co2 pairs at 5.31 Å (0.2 to 1.1 μB on Co)", "energy_meV_per_magnetic_atom": 11.1}]}, "ground_state": {"method": "r²SCAN", "program": "dft", "energy_above_hull_meV_per_atom": 50}, "notes_on_the_results": {"notes": ["By their coarse meshes of k-points, the list's energies can be several meV off.", "The polarisation is averaged over about 0.1 eV, and is negative since it favours the minority spin.", "This is the lowest state found from 16 collinear starts. The list's distances and energies, per magnetic atom, are from rougher runs with fewer k-points, on the structure relaxed from parallel spins. With the full k-points, and relaxed only where that promised a gain, the best other state whose large spins aren't parallel lies 5.8 meV per magnetic atom higher. The list leaves out further states, from +15.8 up. The atoms that count as magnetic here are 2/3 of the Co."]}}